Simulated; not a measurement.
{"formula": "Ba2AgNpSe5", "space_group": "Cmc2_1", "property": "electric field gradients and quadrupole couplings", "method": {"name": "r²SCAN+rVV10", "program": "dft", "known_error": "In our tests on 74 crystals, none a known magnet or with a U, 83 quadrupole couplings lay typically 10% from the measured ones, but small ones can be far off, and in four salts with nearly degenerate d orbitals Fe's Mössbauer splittings were mostly 1.6 to 3 times too large."}, "notes": ["The gradients are for atoms at rest. Vzz is the tensor's principal value of largest size. A coupling is the size of eQVzz/h, for the isotope's tabulated quadrupole moment Q (Stone, IAEA, INDC(NDS)-0833, 2021). A site's number counts its element's sites in the structure's order.", "Spin–orbit coupling is left out, which can move the gradients at and beside Np. In our tests it moved some heavy elements' by next to nothing, and Bi's in Bi₂Se₃ by over half.", "The gradients are those of the magnetic state, whose order, uneven filling of the orbitals or slight distortion can give a site a gradient or an asymmetry that the structure's symmetry forbids. Where it makes a site's atoms differ, the largest is given. An NQR line leaves out the hyperfine field of that order, which would split it.", "The remaining notes are on the crystal's structure and ground state.", "A partly filled 5f shell has several states in r²SCAN, and a calculation can end in one that is up to 0.1 eV per atom above the lowest, with another gap and another ranking of the magnetic orders.", "The ground state's moments on neptunium are the spins alone, without the orbital moments that spin–orbit coupling brings. The real moments on neptunium, and their order, may be quite different, or they may vanish.", "r²SCAN puts the filled 5f levels of neptunium too high and the empty ones too low, so the real gap may be much wider than r²SCAN's.", "r²SCAN+rVV10 can choose the wrong magnetic order, or give one to a crystal that really has none."], "caution": "Some of these results are doubtful; see the notes after them.", "structure": {"cell": {"a": 4.311, "b": 18.437, "c": 13.139}, "sites": [["Ag", "4a", 0, 0.0606, 0], ["Ba", "4a", 0, 0.3796, 0.1136], ["Ba", "4a", 0, 0.3856, 0.74], ["Np", "4a", 0, 0.2994, 0.4165], ["Se", "4a", 0, 0.003, 0.6731], ["Se", "4a", 0, 0.152, 0.4254], ["Se", "4a", 0, 0.1999, 0.0619], ["Se", "4a", 0, 0.2059, 0.7759], ["Se", "4a", 0, 0.4441, 0.3887]], "relaxed_in": "r²SCAN+rVV10", "starting_structure": "a calculated one from the Alexandria database"}, "values": {"sites": {"Ag": {"Vzz_1e21_V_per_m2": 6.4, "asymmetry": 0.99}, "Ba1": {"Vzz_1e21_V_per_m2": 6.83, "asymmetry": 0.23, "Vzz_axis": "at 83° to its shortest bond (to Se)", "isotope": "137Ba", "quadrupole_coupling_size_MHz": 39.0, "highest_NQR_line_MHz": 19.7}, "Ba2": {"Vzz_1e21_V_per_m2": 7.53, "asymmetry": 0.84, "Vzz_axis": "at 89° to its shortest bond (to Se)", "isotope": "137Ba", "quadrupole_coupling_size_MHz": 43.0, "highest_NQR_line_MHz": 23.9}, "Np": {"Vzz_1e21_V_per_m2": null}, "Se1": {"Vzz_1e21_V_per_m2": 17.9, "asymmetry": 0.06}, "Se2": {"Vzz_1e21_V_per_m2": 3.42, "asymmetry": 0.52}, "Se3": {"Vzz_1e21_V_per_m2": 5.0, "asymmetry": 0.47}, "Se4": {"Vzz_1e21_V_per_m2": 3.0, "asymmetry": 0.91}, "Se5": {"Vzz_1e21_V_per_m2": -11.2, "asymmetry": 0.09}}}, "ground_state": {"method": "r²SCAN+rVV10", "program": "dft", "energy_above_hull_meV_per_atom": 43, "magnetic_order": "antiferromagnetic"}, "notes_on_the_results": {"notes": ["In 10²¹ V/m², Vzz comes out as +13.3 (asymmetry 0.60) at Np. That isn't given as a value, since the f shell may be partly filled, and this calculation can't be relied on for which of its orbitals are filled.", "Where the asymmetry is near 1, Vzz's sign and axis say little.", "The remaining notes are on the crystal's structure and ground state.", "The ground state's band edges weren't searched for again with spin–orbit coupling, so its gap with that may be too wide."]}, "run_times": {"this_property": ["r²SCAN+rVV10 single point with electric field gradients (18 atoms, 80 k-points, spin-polarised): 4.8 min on 16 vCPUs (Intel Xeon)."]}}